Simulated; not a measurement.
{"formula": "LaNi4Rh", "space_group": "Cmmm", "property": "electric field gradients and quadrupole couplings", "method": {"name": "r²SCAN", "program": "our DFT code", "known_error": "In our tests on 74 crystals, none a known magnet or with a U, 83 quadrupole couplings lay typically 10% from the measured ones, but small ones can be far off, and in four salts with nearly degenerate d orbitals Fe's Mössbauer splittings were mostly 1.6 to 3 times too large."}, "notes": ["The gradients are for atoms at rest. Vzz is the tensor's principal value of largest size. A coupling is the size of eQVzz/h, for the isotope's tabulated quadrupole moment Q (Stone, IAEA, INDC(NDS)-0833, 2021). A site's number counts its element's sites in the structure's order.", "The gradients are those of the magnetic state, whose order, uneven filling of the orbitals or slight distortion can give a site a gradient or an asymmetry that the structure's symmetry forbids. Where it makes a site's atoms differ, the largest is given. An NQR line leaves out the hyperfine field of that order, which would split it.", "The remaining notes are on the crystal's structure and ground state.", "r²SCAN can give a metal moments that are too large, or that the real one lacks, and can choose the wrong order."], "caution": "Some of these results are doubtful; see the notes after them.", "values": {"sites": {"La": {"Vzz_1e21_V_per_m2": 6.95, "asymmetry": 0.63, "Vzz_axis": "along c", "isotope": "139La", "quadrupole_coupling_size_MHz": 34.6, "highest_NQR_line_MHz": 7.11}, "Ni1": {"Vzz_1e21_V_per_m2": 1.6, "asymmetry": 0.97, "isotope": "61Ni", "quadrupole_coupling_size_MHz": 6.27, "highest_NQR_line_MHz": 3.59}, "Ni2": {"Vzz_1e21_V_per_m2": -0.16, "asymmetry": 0.38, "isotope": "61Ni", "quadrupole_coupling_size_MHz": 0.62, "highest_NQR_line_MHz": 0.317}, "Rh": {"Vzz_1e21_V_per_m2": -8.53, "asymmetry": 0.61}}}, "structure": {"cell": {"a": 4.885, "b": 9.048, "c": 3.984}, "sites": [["La", "2a", 0, 0, 0], ["Ni", "4f", 0.25, 0.25, 0.5], ["Ni", "4i", 0, 0.3186, 0], ["Rh", "2c", 0.5, 0, 0.5]], "relaxed_in": "r²SCAN", "starting_structure": "a calculated one from the Materials Project"}, "ground_state": {"method": "r²SCAN", "program": "our DFT code", "energy_above_hull_meV_per_atom": 6, "magnetic_order": "ferromagnetic"}, "notes_on_the_results": {"notes": ["The gradient at Ni1 and Ni2 is less sure than the known error says. In our repeats of gradients over 0.3 × 10²¹ V/m² that passed our other checks, our DFT code's and VASP's sizes differed by over a quarter at 17 of 48 sites of Ni and 12 of 44 of Ir, against 4% of all others.", "At Ni1, Ni2 and Rh, a coarser mesh of k-points may change the gradient by up to a quarter, or by 0.04 × 10²¹ V/m² where it is small.", "Where the asymmetry is near 1, Vzz's sign and axis say little."]}, "run_times": {"this_property": ["Our DFT code, r²SCAN single point with electric field gradients, 2 runs (6 atoms, spin-polarised): 25 s (2,048 k-points) and 85 s (4,752 k-points) on 16 vCPUs (AMD EPYC)."]}}